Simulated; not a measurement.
{"series": "Capture at the levels of C_i–F_i in 4H-SiC", "what_changes": "the charge", "about": "These values are gathered from the members' own records, and the series may have further members that aren't given here. A pair of members is compared in the methods that have both. The methods disagree on it if two put it in opposite orders, each by more than any stated margin, and it's otherwise too close to tell if one is within that margin. Signs are counted likewise. A percentage is null where the mean size is within the margin. Agreement between methods doesn't show that they're right.", "quantities": [{"quantity": "the level above the valence band, in eV", "methods_and_checks": ["DFT, in supercells of 120 to 224 sites, with the screened hybrid HSE06, r²SCAN with 1/ε∞ of exact exchange (DD-r²SCAN), the middle-range hybrid HISS and plain r²SCAN. Each has its own band edges and its own curves, along the line between the two charges' minima. A small v is a vacancy. HSE06's levels passed their lab check, missing 55 measured ones, mostly in Si, Ge and GaN, by 0.13 eV on average (10% of the gap), while HISS's and r²SCAN's failed it. HSE06's differences within a host missed by 0.14 eV, nearly their own mean size, its only three in oxides were about 0.4 eV too shallow, and no gate oxide or silicon nitride was checked."], "members": [{"member": "(+3/+2)", "note": "+2 is never the stable charge. Its own record has further notes.", "HSE06": 1.08, "DD-r²SCAN": 1.15, "HISS": 1.35, "r²SCAN": 0.66}, {"member": "(+1/0)", "HSE06": 1.75, "DD-r²SCAN": 1.8, "HISS": 1.95, "r²SCAN": 1.34}, {"member": "(0/-1)", "note": "Its own record has further notes.", "HSE06": 2.51, "DD-r²SCAN": 2.74, "HISS": 2.97, "r²SCAN": 2.15}, {"member": "(-1/-2)", "note": "Its own record has further notes.", "HSE06": 2.66, "DD-r²SCAN": 2.74, "HISS": 2.98, "r²SCAN": 2.2}], "agreement": {"margin": 0.03, "all methods": {"on_each_member's_sign": {"agree": 4, "disagree": 0}, "on_each_pair's_order": {"agree": 5, "disagree": 0}}, "DD-r²SCAN against HSE06": {"on_each_member's_sign": {"agree": 4, "disagree": 0}, "on_each_pair's_order": {"agree": 5, "disagree": 0}, "mean_difference": 0.108, "mean_absolute_difference_as_percent_of_the_mean_size": 5.4, "mean_absolute_difference_in_changes_between_members_as_percent_of_their_mean_size": 10.0}, "HISS against HSE06": {"on_each_member's_sign": {"agree": 4, "disagree": 0}, "on_each_pair's_order": {"agree": 5, "disagree": 0}, "mean_difference": 0.313, "mean_absolute_difference_as_percent_of_the_mean_size": 15.6, "mean_absolute_difference_in_changes_between_members_as_percent_of_their_mean_size": 15.1}, "r²SCAN against HSE06": {"on_each_member's_sign": {"agree": 4, "disagree": 0}, "on_each_pair's_order": {"agree": 6, "disagree": 0}, "mean_difference": -0.412, "mean_absolute_difference_as_percent_of_the_mean_size": 20.6, "mean_absolute_difference_in_changes_between_members_as_percent_of_their_mean_size": 5.6}}}, {"quantity": "the mean of the two charges' relaxation energies, in eV", "methods_and_checks": ["DFT, in supercells of 120 to 224 sites, with the screened hybrid HSE06, r²SCAN with 1/ε∞ of exact exchange (DD-r²SCAN), the middle-range hybrid HISS and plain r²SCAN. Each has its own band edges and its own curves, along the line between the two charges' minima. A small v is a vacancy. These missed their lab check: 20 in HSE06, mostly in GaN, were too large by 0.17 eV on average (53% of their mean), as an offset and not a factor, though changes within a host were good to 28%."], "members": [{"member": "(+3/+2)", "note": "+2 is never the stable charge. Its own record has further notes.", "HSE06": 0.82, "DD-r²SCAN": 0.85, "HISS": 0.96, "r²SCAN": 0.75}, {"member": "(+1/0)", "HSE06": 0.46, "DD-r²SCAN": 0.47, "HISS": 0.52, "r²SCAN": 0.42}, {"member": "(0/-1)", "note": "Its own record has further notes.", "HSE06": 0.8, "DD-r²SCAN": 0.85, "HISS": 0.92, "r²SCAN": 0.75}, {"member": "(-1/-2)", "note": "Its own record has further notes.", "HSE06": 0.57, "DD-r²SCAN": 0.58, "HISS": 0.65}]}, {"quantity": "the classical barrier to capturing an electron, in eV, where the level is in the gap and the curves give one under 2.5", "methods_and_checks": ["DFT, in supercells of 120 to 224 sites, with the screened hybrid HSE06, r²SCAN with 1/ε∞ of exact exchange (DD-r²SCAN), the middle-range hybrid HISS and plain r²SCAN. Each has its own band edges and its own curves, along the line between the two charges' minima. A small v is a vacancy. These missed their lab check: half of 16 in HSE06 were 0.12 to 2.3 eV where the measured activation energy is under 0.09, so a high one doesn't show that the real capture is slow."], "members": [{"member": "(+3/+2)", "note": "+2 is never the stable charge. Its own record has further notes. HSE06's is 0.4 to 1.0, by where the extension begins. HISS's rests on an extended curve. In HSE06 the range of the electron's barrier includes an extension from a point at which two orbitals seem to mix, which tends to be too high."}, {"member": "(+1/0)", "note": "DD-r²SCAN's and r²SCAN's rest on an extended curve."}, {"member": "(0/-1)", "note": "Its own record has further notes.", "HSE06": 0.08, "DD-r²SCAN": 0.05, "HISS": 0.08}, {"member": "(-1/-2)", "note": "Its own record has further notes.", "HSE06": 0.0, "DD-r²SCAN": 0.01, "HISS": 0.0, "r²SCAN": 0.01}]}, {"quantity": "the classical barrier to capturing a hole, in eV, where the level is in the gap and the curves give one under 2.5", "methods_and_checks": ["DFT, in supercells of 120 to 224 sites, with the screened hybrid HSE06, r²SCAN with 1/ε∞ of exact exchange (DD-r²SCAN), the middle-range hybrid HISS and plain r²SCAN. Each has its own band edges and its own curves, along the line between the two charges' minima. A small v is a vacancy. These missed their lab check: half of 16 in HSE06 were 0.12 to 2.3 eV where the measured activation energy is under 0.09, so a high one doesn't show that the real capture is slow."], "members": [{"member": "(+3/+2)", "note": "+2 is never the stable charge. Its own record has further notes.", "r²SCAN": 0.0}, {"member": "(+1/0)"}, {"member": "(0/-1)", "note": "Its own record has further notes. HSE06's is not found, as too few points count."}, {"member": "(-1/-2)", "note": "Its own record has further notes. HSE06's is over 2.5."}]}]}